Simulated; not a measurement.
{"formula": "Cu2BeSnSe4", "space_group": "I-4", "property": "self-trapping of a carrier as a small polaron", "of": {"carrier": "electron"}, "method": {"name": "r²SCAN supercell at one k-point, searched from several distortions in PBEsol, with the carrier's self-interaction avoided by taking its energy from an orbital of the distorted, neutral cell and its forces from a run with a twentieth of it", "program": "VASP 6.6.1, with our DFT code for the permittivities", "known_error": "In 34 cases in oxides and halides, of which only three were free holes, it agreed with measurement on whether a carrier traps itself."}, "notes": ["A starting distortion around a single atom was calculated for Sn and Cu, and for no other element.", "Only a few of the crystal's bonds and sites were distorted, so a trap elsewhere isn't ruled out.", "The values leave out spin–orbit coupling.", "The remaining notes are on the crystal's structure and ground state.", "r²SCAN puts Cu's and Ag's filled d levels too high, so such a compound's gap is typically 0.6 to 1.1 eV too narrow, and can close."], "structure": {"cell": {"a": 5.593, "c": 11.016}, "sites": [["Cu", "2a", 0, 0, 0], ["Cu", "2c", 0, 0.5, 0.25], ["Be", "2b", 0, 0, 0.5], ["Sn", "2d", 0, 0.5, 0.75], ["Se", "8g", 0.224, 0.2507, 0.3871]], "relaxed_in": "r²SCAN", "starting_structure": "a calculated one, made by putting other elements into a structure from the Materials Project or the Crystallography Open Database and relaxing it with the learned potential PET-OMat"}, "values": {"trapping_energy_eV": 0.0}, "ground_state": {"method": "r²SCAN", "program": "our DFT code", "energy_above_hull_meV_per_atom": 18, "magnetic_order": "none"}, "notes_on_the_results": {"notes": ["The supercell has 48 atoms, and its images lie 10.4 Å apart. In that cell, at one mean-value k-point, away from Γ, VASP relaxed three starting distortions with PBEsol, in which none bound the electron, and then the likeliest of them with r²SCAN. In r²SCAN, at that k-point, the undistorted cell's lowest empty orbital is 59% on Se, 27% on Sn and 14% on Cu, counting only what lies within spheres about the atoms, which would miss much of it if it is s-like.", "No self-trapped electron was found. From the likeliest starting structure it spread too far to count as localised in both functionals, even when the forces that it exerts on the atoms were artificially increased. So the trapping energy is given as 0. A large polaron, wider than the cell, isn't ruled out."]}, "run_times": {"this_property": ["Our DFT code, r²SCAN single point (8 atoms, 4×4×4 k-mesh): 7 s on 4 vCPUs (AMD EPYC).", "Our DFT code, r²SCAN DFPT permittivity and Born charges with their ground state (8 atoms, 4×4×4 k-mesh): 12 min on 4 vCPUs (AMD EPYC).", "Our DFT code, r²SCAN DFPT Γ-point phonons with their ground state (8 atoms, 4×4×4 k-mesh): 11 min on 16 vCPUs (AMD EPYC)."]}}